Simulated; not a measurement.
{"formula": "Ba7GeN6", "space_group": "Pbcn", "property": "relaxed structure and formation energy", "method": {"name": "r²SCAN", "program": "dft", "known_error": "On compounds other than oxides and halides in our tests, it missed measured formation enthalpies by 0.06 eV per atom and volumes by 1.6% on average. Its competing phases and elements may have used any of our builds. Put on one zero, their energies agreed within 0.13 meV per atom in nine of ten, but about one magnetic run in fifty ended in another state."}, "notes": ["A learned potential took the relaxation's first steps, and DFT finished it. No distortion of lower symmetry was looked for, except any that an order of spins or orbitals brings, so the crystal may be unstable against one.", "The hull is built from a list of measured and predicted phases of these elements, in the same method. Most of those were relaxed by a learned potential and then loosely by DFT, which in a few left the potential's cell as it was.", "A label such as Ba1 counts that element's sites, in the structure's order.", "The formation energy is relative to bcc Ba, diamond Ge and N₂ molecules.", "Our list of phases has no other structure of this formula, so none was compared.", "The relaxed crystal is itself among the listed phases, one from the Materials Project.", "The gap in r²SCAN is typically 20 to 30% too narrow, by our tests."], "structure": {"cell": {"a": 12.375, "b": 6.919, "c": 14.418}, "sites": [["Ba", "4c", 0, 0.0741, 0.25], ["Ba", "8d", 0.0369, 0.242, 0.5183], ["Ba", "8d", 0.2102, 0.3994, 0.1285], ["Ba", "8d", 0.2225, 0.3518, 0.8734], ["Ge", "4c", 0, 0.5861, 0.25], ["N", "8d", 0.0423, 0.4262, 0.3529], ["N", "8d", 0.1188, 0.2506, 0.7111], ["N", "8d", 0.1641, 0.109, 0.0012]], "relaxed_in": "r²SCAN", "before_relaxation": {"source": "a calculated one from the Alexandria database", "space_group": "Pbcn", "cell": {"a": 12.588, "b": 7.027, "c": 14.614}, "sites": [["Ba", "4c", 0, 0.0702, 0.25], ["Ba", "8d", 0.0367, 0.2413, 0.5171], ["Ba", "8d", 0.2111, 0.3986, 0.128], ["Ba", "8d", 0.2189, 0.3554, 0.8737], ["Ge", "4c", 0, 0.5843, 0.25], ["N", "8d", 0.0398, 0.4264, 0.3537], ["N", "8d", 0.1188, 0.2533, 0.7108], ["N", "8d", 0.164, 0.1069, 0.001]]}}, "values": {"formation_energy_eV_per_atom": -0.646, "energy_above_hull_meV_per_atom": 27, "cohesive_energy_eV_per_atom": 3.99, "band_gap_eV": 1.45, "gap_is_direct": true, "least_direct_gap_eV": 1.45, "density_g_per_cm3": 6.02, "volume_Å3_per_atom": 22.04, "magnetic_order": "none", "dimensions_of_bonding": 3, "is_polar": false, "nearest_neighbours_Å": {"Ge–N": 1.92, "Ba–N": 2.6}, "neighbours": {"Ba1": "4 N (2 at 2.74 and 2 at 2.90 Å) [BaN₄, with angles of 66, 70, 133 and 134°]", "Ba2 and Ba3": "5 N at 2.64 to 3.14 Å", "Ba4": "5 N (4 at 2.60 to 2.92 and 1 at 3.50 Å) and 1 Ge at 3.31 Å [1 more N at 4.12 Å]", "Ge": "4 N (2 at 1.92 and 2 at 1.94 Å) [GeN₄ tetrahedron]", "N1": "1 Ge at 1.92 Å and 6 Ba at 2.70 to 3.50 Å", "N2": "1 Ge at 1.94 Å and 5 Ba at 2.64 to 2.96 Å", "N3": "6 Ba at 2.60 to 2.92 Å"}, "shortest_distances_of_other_pairs_Å": {"Ba–Ba": 3.51}, "lowest_mixture_of_other_formulas": [{"formula": "Ba12N7", "space_group": "P2/m", "share_of_atoms": 0.479, "formation_energy_eV_per_atom": -0.624, "structure_is_from": "our own calculations"}, {"formula": "BaN2", "space_group": "C2/c", "share_of_atoms": 0.271, "formation_energy_eV_per_atom": -0.68, "structure_is_from": "the Materials Project"}, {"formula": "Ba3Ge2N2", "space_group": "P2_1/m", "share_of_atoms": 0.25, "formation_energy_eV_per_atom": -0.759, "structure_is_from": "the Materials Project"}], "energy_above_that_mixture_meV_per_atom": 27}, "notes_on_the_results": {"notes": ["Through its 4 to 5 N, each Ba shares edges with 0 to 7 Ba and 1 to 2 Ge, and corners with 10 to 18 Ba (Ba–N–Ba 74 to 166°) and 0 to 1 Ge. Through its 4 N, Ge shares edges with 8 Ba, and corners with 6 Ba.", "No moments survive from a start with parallel spins.", "The band gap is direct, at Γ."]}, "run_times": {"relaxation_and_ground_state": ["The learned potential PET-MAD, first guess at the structure, which DFT may not use (56 atoms): 21 s on 4 vCPUs (AMD EPYC).", "r²SCAN single point, 2 runs (56 atoms): 34 s (8 k-points, spin-polarised) and 38 s (32 k-points) on 16 vCPUs (Intel Xeon).", "r²SCAN relaxation (56 atoms, 8 k-points, 7 steps): 39 s on 16 vCPUs (Intel Xeon).", "r²SCAN single point with band energies, 2 runs (56 atoms, 8 k-points): 38 s (bands at 13 k-points) and 91 s (bands at 52 k-points) on 16 vCPUs (Intel Xeon).", "Together these used 65 vCPU-minutes."]}}